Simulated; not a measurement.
{"formula": "Dy3Se4", "space_group": "I-43d", "property": "orbital make-up of the electronic states", "method": {"name": "r²SCAN, with Löwdin's projections of the states", "program": "our DFT code", "known_error": "In our tests on 61 crystals, our DFT code and VASP agreed within 0.05 eV on a centre and 1 point on a share nine times in ten, but another choice of orbitals often changes a share by 10 to 60% of itself, and typically moves a centre by 0.1 eV, or by 0.3 for an early metal's d and 0.7 for a metal's p."}, "notes": ["Our DFT code projects the states on free atoms' orbitals, made orthogonal by Löwdin's method, and our own script averages over energy, so counts and shares are approximate.", "A shell's centre is the mean energy of the middle 80% of its filled states, over all its element's atoms, and its marks are the means around their 10% and 90% points. Its count includes its share of the bonds, so a formally empty shell has one too.", "Energies are from the Fermi level, and states are counted down to −17 eV. A shell may have gaps between its marks, so its centre is a mean and needn't be a level. Weight in a distant band can pull a mark far out, and the centre too.", "Densities of states are of both spins, and are converged to about 5%, except beside narrow peaks and in dips. Those at the Fermi level are averaged over about 0.1 eV, so beside a steep edge they take in its tail.", "The rest of the states lies in shells that aren't named, such as most elements' outer s, or in no orbital, as between the atoms. Most metals' empty p shells aren't projected on, so their neighbours' counts and shares take in part of that weight.", "The d shell of Dy is wide enough to take in part of the neighbours' states, so its weight in the filled states and at the Fermi level can be too high.", "These states are calculated without spin–orbit coupling, which would split Se 4p.", "The remaining notes are on the crystal's structure and ground state.", "A real form can lie above another if it is made at high pressure or temperature. DFT can also misrank two forms, as r²SCAN puts rutile above anatase, and hcp Co above bcc.", "Dy is calculated as trivalent, with its 4f electrons held in the core, so their moment and levels are left out. Its PAW file is pslibrary's, regenerated with an added f projector that was set by agreement with VASP."], "structure": {"cell": {"a": 8.655}, "sites": [["Dy", "12a", 0.375, 0, 0.25], ["Se", "16c", 0.0705, 0.0705, 0.0705]], "relaxed_in": "r²SCAN", "starting_structure": "a calculated one from the Materials Project"}, "values": {"filled_shells": {"Dy 5d": {"electrons_per_atom": 2.0, "centre_eV": null, "lower_mark_eV": null, "upper_mark_eV": -0.9}, "Se 4p": {"electrons_per_atom": 4.6, "centre_eV": -4.94, "lower_mark_eV": -6.7, "upper_mark_eV": -3.3}}, "states_at_the_fermi_level_per_eV_per_atom": 0.66, "mean_states_per_eV_per_atom_in_ranges_from_the_fermi_level": {"−1.5 to 0 eV": 0.096, "−0.3 to 0 eV": 0.39, "0 to 0.3 eV": 0.98, "0 to 1.5 eV": 0.8}, "shares_at_the_fermi_level_percent": {"Dy 5d": 81, "Se 4p": 9, "the rest": 11}, "states_at_the_fermi_level_per_eV_per_atom_of_its_element": {"Dy 5d": 1.24, "Se 4p": 0.099}}, "ground_state": {"method": "r²SCAN", "program": "our DFT code", "energy_above_hull_meV_per_atom": 124, "magnetic_order_without_4f_moments": "none"}, "notes_on_the_results": {"notes": ["Part of Dy 5d lies far down, among the s bands, which pull its lower mark down to −12.9 eV, and can pull its centre too, which comes out at −5.21 eV, so neither is given as a value.", "Within 1.5 eV of the Fermi level the density of states, per eV and atom and averaged over about 0.1 eV, is highest (1.08) at +0.25 eV. It stays above half of that from −0.08 to +0.42 eV. Unaveraged, it is under 0.002, as in a gap or a very light band, from about −2.68 to −0.68 eV.", "The remaining notes are on the crystal's structure and ground state.", "The crystal lies 124 meV per atom above another structure of this formula, one built by analogy with a form of Dy₃Se₂S₂, in space group C2/m."]}, "run_times": {"this_property": ["Our DFT code, r²SCAN single point with density of states (14 atoms, 6×6×6 k-mesh, 11×11×11 k-mesh for the density of states): 38 s on 16 vCPUs (AMD EPYC)."]}}